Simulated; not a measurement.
{"formula": "YScPtZn", "space_group": "F-43m", "property": "orbital make-up of the electronic states", "method": {"name": "r²SCAN, with Löwdin's projections of the states", "program": "our DFT code", "known_error": "In our tests on 61 crystals, our DFT code and VASP agreed within 0.05 eV on a centre and 1 point on a share nine times in ten, but another choice of orbitals often changes a share by 10 to 60% of itself, and typically moves a centre by 0.1 eV, or by 0.3 for an early metal's d and 0.7 for a metal's p."}, "notes": ["Our DFT code projects the states on free atoms' orbitals, made orthogonal by Löwdin's method, and our own script averages over energy, so counts and shares are approximate.", "A shell's centre is the mean energy of the middle 80% of its filled states, over all its element's atoms, and its marks are the means around their 10% and 90% points. Its count includes its share of the bonds, so a formally empty shell has one too.", "In our tests against measurement (in arXiv:1505.05245 and arXiv:2007.11150), r²SCAN put the d states of Zn and Cd 1.6 to 3.2 eV too high.", "Energies are from the Fermi level, and states are counted down to −12 eV, or −17 for Y 4d, Sc 3d and Zn 3d. A shell may have gaps between its marks, so its centre is a mean and needn't be a level. Weight in a distant band can pull a mark far out, and the centre too.", "Densities of states are of both spins, and are converged to about 5%, except beside narrow peaks and in dips. Those at the Fermi level are averaged over about 0.1 eV, so beside a steep edge they take in its tail.", "The rest of the states lies in shells that aren't named, such as most elements' outer s, or in no orbital, as between the atoms. Most metals' empty p shells aren't projected on, so their neighbours' counts and shares take in part of that weight.", "The d shells of Y and Sc are wide enough to take in part of the neighbours' states, so their weight in the filled states and at the Fermi level can be too high.", "These states are calculated without spin–orbit coupling, which would split Pt 5d."], "structure": {"cell": {"a": 6.825}, "sites": [["Y", "4a", 0, 0, 0], ["Sc", "4b", 0.5, 0.5, 0.5], ["Pt", "4c", 0.25, 0.25, 0.25], ["Zn", "4d", 0.75, 0.75, 0.75]], "relaxed_in": "r²SCAN", "starting_structure": "a calculated one from the Alexandria database"}, "values": {"filled_shells": {"Y 4d": {"electrons_per_atom": 2.5, "centre_eV": -2.51, "lower_mark_eV": -5.1, "upper_mark_eV": -0.4}, "Sc 3d": {"electrons_per_atom": 1.8, "centre_eV": -2.12, "lower_mark_eV": -4.6, "upper_mark_eV": -0.3}, "Pt 5d": {"electrons_per_atom": 9.0, "centre_eV": -3.6, "lower_mark_eV": -4.2, "upper_mark_eV": -2.6}, "Zn 3d": {"electrons_per_atom": 9.9, "centre_eV": -7.49, "lower_mark_eV": -7.5, "upper_mark_eV": -7.4}}, "states_at_the_fermi_level_per_eV_per_atom": 0.49, "mean_states_per_eV_per_atom_in_ranges_from_the_fermi_level": {"−1.5 to 0 eV": 0.57, "−0.3 to 0 eV": 0.54, "0 to 0.3 eV": 0.44, "0 to 1.5 eV": 1.02}, "shares_at_the_fermi_level_percent": {"Sc 3d": 30, "Y 4d": 27, "Pt 5d": 10, "the rest": 33}, "states_at_the_fermi_level_per_eV_per_atom_of_its_element": {"Y 4d": 0.53, "Sc 3d": 0.59, "Pt 5d": 0.19, "Zn 3d": 0.009}}, "ground_state": {"method": "r²SCAN", "program": "our DFT code", "energy_above_hull_meV_per_atom": 72, "magnetic_order": "none"}, "notes_on_the_results": {"notes": ["Within 1.5 eV of the Fermi level the density of states, per eV and atom and averaged over about 0.1 eV, is highest (1.80) at +0.90 eV. Within 1.5 eV of the Fermi level it is lowest (0.43) at +0.20 eV."]}, "run_times": {"this_property": ["Our DFT code, r²SCAN single point with density of states (4 atoms, 9×9×9 k-mesh, 17×17×17 k-mesh for the density of states): 28 s on 4 vCPUs (Intel Xeon)."]}}